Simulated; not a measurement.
{"formula": "LaRh6Ge3As", "space_group": "P-6m2", "property": "band gap", "method": {"name": "HSE06, without phonons or spin–orbit coupling", "program": "dft", "known_error": "In our tests HSE06 closed several narrow gaps, of up to 0.3 eV, and an optical one of 0.75 eV. A zero can also be false where the real crystal has a lower symmetry."}, "structure": {"cell": {"a": 7.175, "c": 3.894}, "sites": [["La", "1a", 0, 0, 0], ["Rh", "3j", 0.5319, 0.4681, 0], ["Rh", "3k", 0.2014, 0.7986, 0.5], ["Ge", "3k", 0.8012, 0.1988, 0.5], ["As", "1c", "1/3", "2/3", 0]], "relaxed_in": "r²SCAN", "starting_structure": "a calculated one from the Open Quantum Materials Database"}, "values": {"band_gap_eV": 0.0}, "ground_state": {"method": "r²SCAN", "program": "dft", "energy_above_hull_meV_per_atom": 8, "band_gap_eV": 0.0, "magnetic_order": "none"}, "run_times": {"this_property": ["HSE06 single point with band energies (11 atoms, 112 k-points, bands at 9 k-points): 77 s on 16 vCPUs (AMD EPYC)."]}}